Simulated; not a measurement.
{"formula": "CaLaBiTe", "space_group": "R3m", "property": "relaxed structure and formation energy", "method": {"name": "r²SCAN+rVV10", "program": "our DFT code", "known_error": "On compounds with a large volume per atom in our tests, it missed measured formation enthalpies by 0.06 eV per atom and volumes by 1.7% on average. Its competing phases and elements may have used one too. Put on one zero, their energies agreed within 0.13 meV per atom in nine of ten, but about one magnetic run in fifty ended in another state."}, "notes": ["A learned potential took the relaxation's first steps, and DFT finished it. No distortion of lower symmetry was looked for, except any that an order of spins or orbitals brings, so the crystal may be unstable against one.", "The values with spin–orbit coupling rest on a further run, with no atom moved. All the others leave it out. In our tests on six compounds, our DFT code and VASP differed by 0.01 eV per atom on average in the coupling's effect on the formation energy.", "The hull is built from a list of measured and predicted phases of these elements, in the same method. Most of those were relaxed by a learned potential and then loosely by DFT, which in a few left the potential's cell as it was.", "Without spin–orbit coupling, which lowers free atoms of Tl, Pb, Bi and Po, the cohesive energy is too high.", "Our list of phases has no other structure of this formula, so none was compared.", "Its two gaps alone don't show whether spin–orbit coupling has inverted the bands.", "Without spin–orbit coupling, the gap in r²SCAN+rVV10 of a compound of Pb, Bi or Po can be far wider than the real one, as it is in PbTe and Bi₂Te₃.", "With spin–orbit coupling a gap in r²SCAN+rVV10 is usually too narrow, unless the bands are inverted, so it needn't be nearer the real one than the gap without."], "caution": "Some of these results are doubtful; see the notes after them.", "values": {"formation_energy_eV_per_atom": -1.548, "energy_above_hull_meV_per_atom": 68, "cohesive_energy_eV_per_atom": 4.42, "band_gap_eV": 0.52, "gap_is_direct": false, "least_direct_gap_eV": 1.14, "density_g_per_cm3": 6.19, "volume_Å3_per_atom": 34.56, "magnetic_order": "none", "formation_energy_with_spin_orbit_eV_per_atom": -1.536, "band_gap_with_spin_orbit_eV": 0.09, "least_direct_gap_with_spin_orbit_eV": 0.79, "dimensions_of_bonding": 3, "is_polar": true, "nearest_neighbours_Å": {"Ca–Bi": 3.22, "La–Bi": 3.23, "Ca–Te": 3.26}, "neighbours": {"Ca": "3 Bi at 3.22 Å and 3 Te at 3.26 Å", "La": "3 Bi at 3.23 Å and 3 Te at 3.32 Å", "Bi": "3 Ca at 3.22 Å and 3 La at 3.23 Å", "Te": "3 Ca at 3.26 Å and 3 La at 3.32 Å [TeCa₃La₃ octahedron]"}, "lowest_mixture_of_other_formulas": [{"formula": "LaBi", "space_group": "Fm-3m", "share_of_atoms": 0.5, "formation_energy_eV_per_atom": -1.305, "structure_is_from": "the Materials Project"}, {"formula": "CaTe", "space_group": "Fm-3m", "share_of_atoms": 0.5, "formation_energy_eV_per_atom": -1.927, "structure_is_from": "the Materials Project"}], "energy_above_that_mixture_meV_per_atom": 68}, "structure": {"cell": {"a": 4.63, "c": 22.344}, "sites": [["Ca", "3a", 0, 0, 0], ["La", "3a", 0, 0, 0.4948], ["Bi", "3a", 0, 0, 0.7472], ["Te", "3a", 0, 0, 0.2498]], "relaxed_in": "r²SCAN+rVV10", "before_relaxation": {"source": "a calculated one from the Alexandria database", "space_group": "R3m", "cell": {"a": 4.661, "c": 22.471}, "sites": [["Ca", "3a", 0, 0, 0], ["La", "3a", 0, 0, 0.4954], ["Bi", "3a", 0, 0, 0.7478], ["Te", "3a", 0, 0, 0.2494]]}}, "notes_on_the_results": {"notes": ["With a gap as narrow as this crystal's, r²SCAN+rVV10 can put the wrong valley lowest, as it does in Ge.", "Through its 3 Te, Ca shares edges with 3 La, and corners with 6 Ca (Ca–Te–Ca 90°) and 3 La. Through its 3 Te, La shares edges with 3 Ca, and corners with 3 Ca and 6 La (La–Te–La 88°). That count leaves out Bi.", "The formation energy is relative to fcc Ca, double hcp La, rhombohedral Bi and trigonal Te.", "No moments survive from a start with parallel spins.", "The band gap is indirect, from Γ to the zone-boundary point k = (0, 0.5, 1). The least direct gap lies at the zone-boundary point k = (0, 0.5, 1). Here k is in the reciprocal axes of the conventional cell."]}, "run_times": {"relaxation_and_ground_state": ["The learned potential PET-MAD, first guess at the structure, which DFT may not use (4 atoms): 16 s on 4 vCPUs (AMD EPYC).", "Our DFT code, r²SCAN+rVV10 single point, 3 runs (4 atoms): from 6 s (108 k-points) to 11 s (256 k-points) on 4 vCPUs (AMD EPYC), summing to 24 s.", "Our DFT code, r²SCAN+rVV10 relaxation (4 atoms, 196 k-points, 5 steps): 16 s on 4 vCPUs (AMD EPYC).", "Our DFT code, r²SCAN+rVV10 single point with band energies, 2 runs (4 atoms, 196 k-points): 10 s (bands at 8 k-points) and 18 s (bands at 98 k-points) on 4 vCPUs (AMD EPYC).", "Our DFT code, r²SCAN+rVV10+SOC single point with band energies (4 atoms, 108 k-points, bands at 10 k-points): 19 s on 4 vCPUs (AMD EPYC).", "Our DFT code, r²SCAN+rVV10+SOC single point with band energies (4 atoms, 108 k-points, with a search for the band edges over many further k-points): 11 s on 16 vCPUs (AMD EPYC).", "Together these used 9.8 vCPU-minutes."]}}